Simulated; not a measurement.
{"formula": "Zr2Al3C4", "space_group": "P6_3/mmc", "property": "electric field gradients and quadrupole couplings", "method": {"name": "r²SCAN", "program": "dft", "known_error": "In our tests on 74 crystals, 83 quadrupole couplings of various elements lay typically 10% from the measured ones, and within 25% four times in five, though small ones can be far off."}, "notes": ["The gradients are for atoms at rest. Vzz is the tensor's principal value of largest size. A coupling is the size of eQVzz/h, for the isotope's tabulated quadrupole moment Q (Stone, IAEA, INDC(NDS)-0833, 2021). A site's number counts its element's sites in the structure's order."], "caution": "Some of these results are doubtful; see the notes after them.", "structure": {"cell": {"a": 3.349, "c": 22.228}, "sites": [["Zr", "4f", "1/3", "2/3", 0.5587], ["Al", "2c", "1/3", "2/3", 0.25], ["Al", "4e", 0, 0, 0.1597], ["C", "2a", 0, 0, 0], ["C", "2b", 0, 0, 0.25], ["C", "4f", "1/3", "2/3", 0.1289]], "relaxed_in": "r²SCAN", "starting_structure": "a calculated one from the Materials Project"}, "values": {"sites": {"Zr": {"Vzz_1e21_V_per_m2": -0.23, "asymmetry": 0.0, "isotope": "91Zr", "quadrupole_coupling_size_MHz": 0.963, "highest_NQR_line_MHz": 0.289}, "Al1": {"Vzz_1e21_V_per_m2": 7.29, "asymmetry": 0.0, "Vzz_axis": "along c", "isotope": "27Al", "quadrupole_coupling_size_MHz": 25.8, "highest_NQR_line_MHz": 7.75}, "Al2": {"Vzz_1e21_V_per_m2": -0.53, "asymmetry": 0.0, "Vzz_axis": "along c (towards a neighbouring C)", "isotope": "27Al", "quadrupole_coupling_size_MHz": 1.87, "highest_NQR_line_MHz": 0.561}, "C1": {"Vzz_1e21_V_per_m2": 0.37, "asymmetry": 0.0}, "C2": {"Vzz_1e21_V_per_m2": 1.0, "asymmetry": 0.0}, "C3": {"Vzz_1e21_V_per_m2": -0.02}}}, "ground_state": {"method": "r²SCAN", "program": "dft", "energy_above_hull_meV_per_atom": 0, "magnetic_order": "none"}, "notes_on_the_results": {"notes": ["By Löwdin's projections, Al1's p orbital along the axis of Vzz holds 0.43 electrons, and the two across it 0.53 each on average; Al2's p orbital along the axis of Vzz holds 0.57 electrons, and the two across it 0.53 each on average. These counts move charge from anions to cations, so they compare only between sites with like neighbours, and to about 0.03 electron. In our tests an imbalance of under 0.2 electron followed the gradient poorly.", "At Zr, C1, C2 and C3, a coarser mesh of k-points may change the gradient by up to a quarter, or by 0.04 × 10²¹ V/m² where it is small.", "At C3 the asymmetry comes out as 0.00. Only Vzz is given as a value, and it shows only that the gradient is near zero, since in a metal so small a one may be mostly the k-mesh's noise."]}, "run_times": {"this_property": ["r²SCAN single point with electric field gradients, 2 runs (18 atoms): 5 s (675 k-points) and 6 s (1,083 k-points) on 16 vCPUs (AMD EPYC).", "r²SCAN single point (18 atoms, 675 k-points): 6 s on 16 vCPUs (AMD EPYC).", "Together these used 4.5 vCPU-minutes."]}}